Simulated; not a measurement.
{"formula": "ZnBeTe2", "space_group": "Pmc2_1", "property": "phonon spectrum", "method": {"name": "harmonic phonons by finite displacements in r²SCAN+rVV10", "program": "The DFT code for the forces and phonopy 4.13 for the interpolation, with our own scripts for the force constants and sums", "known_error": "In our tests of r²SCAN on insulators without moments, the highest optical frequency at Γ, without any longitudinal shift, was typically 1.3% from the measured one (91 crystals) and the entropy at 298 K 1.2% (62), with nine in ten within about 6 and 4%, but one soft polar mode was 30% too low."}, "notes": ["The force constants are from frozen waves at 8 distinct wavevectors, on a superlattice that is at least 8 Å across.", "The LO–TO splitting is from Born charges and ε∞ found by perturbation theory with r²SCAN.", "The optical frequencies at Γ are without the shift of the longitudinal modes.", "On a superlattice under 10 Å across the displacements may be off by 5% or more, since it has few of the long waves on which they rest.", "The sums over the modes are given whether or not the crystal survives to each temperature, and leave out anharmonicity and thermal expansion.", "An instability between the calculated wavevectors could be missed, as could a weak one to a uniform strain.", "The Debye temperature is that of a Debye spectrum with the same mean frequency, and can lie far from the usual one, which rests on the sound waves.", "The dispersion's lines are in the reciprocal axes of the conventional cell, and run from Γ up to the wave that doubles the primitive cell. A point with * is interpolated, which is least sure for the lowest branches, and can make a real mode imaginary. At ζ = 0 the longitudinal modes have their shift for that direction. On a superlattice under 10 Å across, a low mode with * can be off by half or more, as one was in our test of HfVGe.", "Wavevectors q are in the reciprocal axes of the conventional cell.", "The values leave out spin–orbit coupling.", "The remaining notes are on the crystal's structure and ground state.", "The gap in r²SCAN+rVV10 is typically 20 to 30% too narrow, by our tests.", "With spin–orbit coupling a gap in r²SCAN+rVV10 is usually too narrow, so it needn't be nearer the real one than the gap without."], "structure": {"cell": {"a": 4.118, "b": 7.172, "c": 6.815}, "sites": [["Zn", "2a", 0, 0.1702, 0], ["Be", "2b", 0.5, 0.3381, 0.4963], ["Te", "2a", 0, 0.1796, 0.385], ["Te", "2b", 0.5, 0.3486, 0.8568]], "relaxed_in": "r²SCAN+rVV10", "starting_structure": "a calculated one from the Alexandria database"}, "values": {"has_imaginary_modes": false, "highest_frequency_cm-1": 485, "optical_frequencies_at_gamma_cm-1": [48, 53, 60, 74, 79, 102, 130, 144, 153, 183, 184, 185, 188, 190, 193, 404, 410, 428, 446, 454, 470], "highest_longitudinal_frequency_at_gamma_cm-1": 485, "frequencies_at_zone_boundary_cm-1": {"q = (0, 1/2, 0)": [39, 46, 48, 49, 70, 71, 88, 90, 97, 106, 135, 144, 183, 183, 185, 185, 195, 205, 400, 408, 426, 437, 450, 485], "q = (0, 0, 1/2)": [42, 42, 43, 43, 70, 70, 72, 72, 107, 107, 149, 149, 184, 184, 184, 184, 199, 199, 405, 405, 442, 442, 477, 477], "q = (1/2, 1/2, 0)": [51, 55, 65, 75, 76, 90, 92, 110, 127, 134, 142, 145, 184, 184, 185, 187, 196, 198, 402, 407, 429, 436, 451, 460], "q = (0, 1/2, 1/2)": [55, 55, 68, 68, 70, 70, 82, 82, 117, 117, 122, 122, 182, 182, 185, 185, 202, 202, 402, 402, 432, 432, 474, 474], "q = (1/2, 1/2, 1/2)": [60, 60, 68, 68, 70, 70, 84, 84, 144, 144, 151, 151, 186, 186, 187, 187, 192, 192, 398, 398, 448, 448, 463, 463], "q = (1/2, 0, 1/2)": [63, 63, 75, 75, 86, 86, 99, 99, 136, 136, 140, 140, 184, 184, 185, 185, 197, 197, 398, 398, 436, 436, 454, 454], "q = (1/2, 0, 0)": [70, 76, 82, 83, 88, 92, 100, 110, 120, 124, 135, 135, 182, 182, 184, 184, 199, 201, 401, 406, 427, 429, 432, 453]}, "dispersion_cm-1": {"(ζ, 0, 0)": {"ζ = 0": [0, 0, 0, 48, 53, 60, 75, 79, 102, 130, 144, 153, 183, 185, 188, 190, 191, 193, 410, 428, 429, 446, 454, 470], "ζ = 1/8*": [21, 22, 37, 58, 59, 73, 80, 84, 102, 129, 141, 150, 182, 183, 188, 189, 194, 194, 413, 427, 429, 441, 447, 467], "ζ = 1/4*": [42, 42, 62, 75, 78, 82, 97, 97, 104, 127, 134, 144, 180, 181, 186, 187, 197, 198, 420, 423, 428, 430, 432, 461], "ζ = 3/8*": [60, 63, 75, 86, 90, 90, 98, 109, 116, 127, 130, 138, 181, 182, 183, 186, 199, 200, 409, 411, 427, 428, 432, 455], "ζ = 1/2": [70, 76, 82, 83, 88, 92, 100, 110, 120, 124, 135, 135, 182, 182, 184, 184, 199, 201, 401, 406, 427, 429, 432, 453]}, "(0, ζ, 0)": {"ζ = 0": [0, 0, 0, 48, 53, 60, 74, 79, 102, 131, 144, 153, 183, 184, 185, 190, 192, 202, 404, 410, 428, 446, 455, 485], "ζ = 1/8*": [12, 13, 26, 49, 57, 61, 74, 77, 103, 128, 143, 151, 183, 184, 185, 189, 192, 203, 403, 410, 427, 446, 454, 485], "ζ = 1/4*": [24, 25, 49, 50, 63, 66, 74, 74, 105, 120, 141, 148, 183, 184, 185, 187, 193, 204, 402, 409, 426, 443, 451, 485], "ζ = 3/8*": [34, 37, 48, 59, 67, 72, 73, 85, 105, 109, 137, 145, 183, 183, 185, 186, 194, 205, 400, 408, 426, 439, 451, 485], "ζ = 1/2": [39, 46, 48, 49, 70, 71, 88, 90, 97, 106, 135, 144, 183, 183, 185, 185, 195, 205, 400, 408, 426, 437, 450, 485]}, "(0, 0, ζ)": {"ζ = 0": [0, 0, 0, 48, 53, 60, 74, 79, 104, 130, 144, 153, 183, 184, 185, 188, 193, 201, 404, 410, 434, 454, 463, 470], "ζ = 1/8*": [13, 13, 29, 49, 52, 61, 74, 77, 100, 132, 145, 150, 183, 184, 185, 187, 194, 200, 404, 410, 435, 453, 464, 472], "ζ = 1/4*": [25, 25, 49, 51, 56, 63, 73, 74, 92, 135, 144, 148, 183, 184, 184, 186, 196, 200, 404, 408, 436, 450, 469, 475], "ζ = 3/8*": [35, 35, 47, 48, 66, 70, 72, 76, 89, 125, 146, 149, 183, 184, 184, 184, 198, 200, 404, 407, 439, 446, 474, 477], "ζ = 1/2": [42, 42, 43, 43, 70, 70, 72, 72, 107, 107, 149, 149, 184, 184, 184, 184, 199, 199, 405, 405, 442, 442, 477, 477]}}, "density_of_states": {"bin_width_cm-1": 25, "percent_of_modes": [0, 3, 16, 13, 5, 12, 0, 24, 1, 0, 0, 0, 0, 0, 0, 0, 8, 10, 6, 1]}, "mean_frequency_cm-1": 201, "mean_frequency_by_element_cm-1": {"Zn": 147, "Be": 421, "Te": 118}, "debye_temperature_of_the_mean_frequency_K": 386, "widest_gap_cm-1": 193, "branch_groups": [{"branches": 12, "range_cm-1": [0, 153], "kinetic_energy_percent": {"Te": 79, "Zn": 19}}, {"branches": 6, "range_cm-1": [180, 205], "kinetic_energy_percent": {"Zn": 62, "Te": 38}}, {"branches": 6, "range_cm-1": [398, 485], "kinetic_energy_percent": {"Be": 96}}], "zero_point_energy_meV_per_atom": 37.4, "vibrational_free_energy_meV_per_atom": {"50 K": 37, "100 K": 32, "200 K": 12, "298 K": -18, "600 K": -151, "1000 K": -386}, "vibrational_entropy_J_per_K_mol_atoms": {"50 K": 4.7, "100 K": 12.7, "200 K": 24.9, "298 K": 33.5, "600 K": 49.9, "1000 K": 62.4}, "isochoric_heat_capacity_J_per_K_mol_atoms": {"50 K": 8.2, "100 K": 14.7, "200 K": 20.3, "298 K": 22.5, "600 K": 24.2, "1000 K": 24.7}, "isochoric_specific_heat_at_298_K_J_per_g_K": 0.272, "mean_on_site_force_constant_N_per_m": {"Zn": 96, "Be": 97, "Te": 135}, "rms_displacement_along_one_axis_at_298_K_Å": {"Zn": 0.112, "Be": 0.11, "Te": 0.094}, "rms_displacement_along_one_axis_at_0_K_Å": {"Zn": 0.048, "Be": 0.071, "Te": 0.038}, "rms_displacement_by_axis_at_298_K_Å": {"Zn": {"a": 0.114, "b": 0.112, "c": 0.109}, "Be": {"a": 0.112, "b": 0.111, "c": 0.107}, "Te": {"a": 0.097, "b": 0.096, "c": 0.09}}}, "ground_state": {"method": "r²SCAN+rVV10", "program": "dft", "energy_above_hull_meV_per_atom": 18, "magnetic_order": "none"}, "notes_on_the_results": {"notes": ["The zone's boundary is listed only where a wave doubles the cell. The softest mode there has 77% of its kinetic energy on Te and 21% on Zn, and moves the atoms mostly along a."]}, "run_times": {"this_property": ["r²SCAN+rVV10 single point, 17 runs (8 atoms, 128 k-points): 17 to 26 s each on 4 vCPUs (AMD EPYC), summing to 6.7 min.", "r²SCAN+rVV10 single point, 48 runs (16 atoms): from 12 s to 17 s (both of those: 64 k-points) on 16 vCPUs (AMD EPYC), summing to 12 min.", "r²SCAN DFPT permittivity and Born charges with their ground state (8 atoms, 72 k-points, further k-points of its own for the field's response): 32 s on 16 vCPUs (AMD EPYC).", "phonopy, phonon spectrum and thermal properties from given force constants (8 atoms): 2 s on 4 vCPUs (AMD EPYC).", "phonopy, phonon density of states from given force constants (8 atoms): 2 s on 4 vCPUs (AMD EPYC).", "phonopy, phonon dispersion from given force constants (8 atoms): 2 s on 4 vCPUs (AMD EPYC).", "Together these used 3.7 vCPU-hours."]}}